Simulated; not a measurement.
{"formula": "Y3Ag2Al4", "space_group": "C2/m", "property": "plasma frequency and Fermi velocity", "method": {"name": "r²SCAN", "program": "The DFT code and BoltzTraP2 26.3.1", "known_error": "In our tests on 28 metals, its plasma frequencies missed the measured ones by 13% in the median and were mostly too high, most of all in the magnets Fe and FeSn, at 1.7 and 2.6 times the measured."}, "notes": ["BoltzTraP2 interpolated the bands from 852 irreducible k-points. The sums over the Fermi surface are at 300 K, without spin–orbit coupling. The plasma frequency is Drude's, unscreened. All electrons are taken to have one mean free path λ, which isn't calculated. Correlations that make electrons heavier are left out."], "structure": {"cell": {"a": 10.717, "b": 4.582, "c": 8.639, "beta": 114.11}, "sites": [["Y", "2a", 0, 0, 0], ["Y", "4i", 0.3272, 0, 0.3431], ["Ag", "4i", 0.4003, 0, 0.7316], ["Al", "4i", 0.0299, 0, 0.3663], ["Al", "4i", 0.2628, 0, 0.9266]], "relaxed_in": "r²SCAN", "starting_structure": "a calculated one from the Alexandria database"}, "values": {"plasma_frequency_eV": 3.31, "rms_fermi_velocity_1e5_m_per_s": 4.34, "resistivity_times_mean_free_path_1e-16_ohm_m2": 21.1, "lowest_plasma_frequency_eV": 2.73, "highest_plasma_frequency_eV": 3.79, "resistivity_times_mean_free_path_along_best_axis_1e-16_ohm_m2": 15.8, "resistivity_times_mean_free_path_along_worst_axis_1e-16_ohm_m2": 30.4}, "ground_state": {"method": "r²SCAN", "program": "dft", "energy_above_hull_meV_per_atom": 20, "magnetic_order": "none"}, "notes_on_the_results": {"notes": ["The plasma frequency is 3.79 eV at 7° from the normal to the bc plane, 3.33 at 7° from c and 2.73 along b, with a root mean square of 3.31. On their own k-mesh, these sums have 0.48 states per eV and atom at the Fermi level.", "The resistivity times λ is 15.8 × 10⁻¹⁶ Ω m² normal to the bc plane, 21.7 along c and 30.4 along b, with a harmonic mean of 21.1."]}, "run_times": {"this_property": ["r²SCAN single point with band energies, 5 runs (9 atoms, 240 k-points): from 9 s (bands at 116 k-points) to 16 s (bands at 852 k-points) on 16 vCPUs (AMD EPYC), summing to 59 s.", "BoltzTraP2, band interpolation and Boltzmann transport, 3 runs (9 atoms, 6 bands): from 3 s (116 irreducible k-points) to 5 s (852 irreducible k-points) on 4 vCPUs (Intel Xeon), summing to 11 s.", "Together these used 16 vCPU-minutes."]}}